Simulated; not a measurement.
{"formula": "Pd2ZrSn", "space_group": "Fm-3m", "property": "relaxed structure and ground state", "method": {"name": "r²SCAN+D4", "program": "dft", "in_general": "The crystal is relaxed with density functional theory in a plane-wave PAW code, using r²SCAN+D4, with spin. That is r²SCAN, a meta-GGA functional, with the D4 correction for dispersion forces. DFT starts from a learned potential's guess (PET-MAD or PET-OMat) where that lies near the starting structure, and from the starting structure too where the guess goes far. A few collinear magnetic orders are tried wherever a moment survives, and the relaxation keeps the starting symmetry unless such an order lowers it. All this is at 0 K, for perfectly ordered crystals, without zero-point energy, spin–orbit coupling or a Hubbard U. D4 adds an attraction between pairs of atoms, whose strength goes by their elements, their numbers of neighbours and their estimated charges, and a term for triples. For many elements the pairs' strength can change abruptly with the number of neighbours, which put steps of up to 40 meV per atom in the energies of their measured crystals as we scaled the cells. Such steps turned up with Be, Na, Mg, K, Ca, Cr, Mn, Fe, Co, Ni, Rb, Sr, Tc, Ru, Pd, In, Sn, Cs, Ba, Eu, Re, Os, Tl and Pb, though seldom with some of them. Smaller ones, of up to about 7 meV per atom, also turned up with some of the other elements, most often Mo and W.", "caveats": ["Grey tin, the reference for Sn, really lies about 0.02 eV per atom below white tin, the metal (Mehl et al., arXiv:2010.07168), and r²SCAN makes that 0.13. So a metal's formation energy can be about 0.1 eV too high for each Sn atom, as our fit to measured intermetallics also finds, with a wide scatter. That changes its energy above competing phases only as far as elemental Sn is one of those competing phases."]}, "notes": ["Grey tin, the reference for Sn, really lies about 0.02 eV per atom below white tin, the metal (Mehl et al., arXiv:2010.07168), and r²SCAN makes that 0.13. So a metal's formation energy can be about 0.1 eV too high for each Sn atom, as our fit to measured intermetallics also finds, with a wide scatter. That changes its energy above competing phases only as far as elemental Sn is one of those competing phases.", "The dispersion term of r²SCAN+D4 can change abruptly with an atom's number of neighbours. As we scaled measured crystals' cells, this put steps of up to 23 meV per atom in the energies of some with Pd, and of up to 7 meV per atom in the energies of some with Sn. We didn't check this crystal or its elements' references for such a step. One could make its cell and energy wrong."], "values": {"volume_Å3_per_atom": 17.78, "density_g_per_cm3": 9.87, "formation_energy_eV_per_atom": -0.765, "band_gap_eV": 0.0, "magnetic_order": "none"}, "structure": {"cell": {"a": 6.576}, "sites": [["Pd", "8c", 0.25, 0.25, 0.25], ["Zr", "4a", 0, 0, 0], ["Sn", "4b", 0.5, 0.5, 0.5]], "relaxed_in": "r²SCAN+D4", "starting_structure": "a calculated one from the Materials Cloud three-dimensional crystals database, as copied in the data set Massive Atomic Diversity", "before_relaxation": {"space_group": "Fm-3m", "cell": {"a": 6.542}, "sites": [["Pd", "8c", 0.25, 0.25, 0.25], ["Zr", "4a", 0, 0, 0], ["Sn", "4b", 0.5, 0.5, 0.5]]}}, "notes_on_the_results": {"notes": ["Relaxed Pd₂ZrSn: space group Fm-3m, 4 atoms in the primitive cell, 17.78 Å³ per atom, 9.87 g/cm³", "Neighbours: Pd has 4 Sn at 2.85 Å, 4 Zr at 2.85 Å and 6 Pd at 3.29 Å. Zr has 8 Pd at 2.85 Å and 6 Sn at 3.29 Å. Sn has 8 Pd at 2.85 Å and 6 Zr at 3.29 Å.", "Formation energy: −0.765 eV per atom, from fcc Pd (space group Fm-3m, ferromagnetic in r²SCAN+D4, unlike the real metal; the moments lower it by about 10 meV per atom), ω-Zr (space group P6/mmm; r²SCAN+D4 puts this form 13 meV per atom lower than hcp Zr) and grey Sn (space group Fd-3m).", "Magnetism: no moments. No lower state came from starting with parallel or opposed spins.", "Band gap (r²SCAN+D4): none, so it is a metal. The density of states at the Fermi level, averaged over about 0.1 eV, is 0.41 per eV per atom."]}, "run_times": {"this_calculation": ["r²SCAN+D4 single point, 8 runs: from 3 s (4 atoms, 432 k-points, light settings) to 9 s (8 atoms, 256 k-points, spin-polarised, light settings) on 4 vCPUs (AMD EPYC), summing to 41 s.", "r²SCAN+D4 relaxation, 2 runs (4 atoms): 5 s (8×8×8 k-mesh, 5 steps) and 9 s (14×14×14 k-mesh, 4 steps) on 4 vCPUs (AMD EPYC).", "r²SCAN+D4 single point with band energies (4 atoms, 9×9×9 k-mesh, bands at 108 k-points): 6 s on 4 vCPUs (AMD EPYC).", "Together these used 4.1 vCPU-minutes."]}}